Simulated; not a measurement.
{"formula": "Cs3K3HgF8", "space_group": "R-3m", "property": "electric field gradients and quadrupole couplings", "method": {"name": "r²SCAN", "program": "dft", "known_error": "These runs use's own PAW data, which differ from the ground state's."}, "notes": ["The gradients are for atoms at rest. Vzz is the tensor's principal value of largest size. A coupling is the size of eQVzz/h, for the isotope's tabulated quadrupole moment Q (Stone, IAEA, INDC(NDS)-0833, 2021). A site's number counts its element's sites in the structure's order.", "Spin–orbit coupling is left out, which can move the gradients at and beside Hg. In our tests it moved some heavy elements' by next to nothing, and Bi's in Bi₂Se₃ by over half.", "We haven't compared a gradient at Hg with measurement, so the known error doesn't cover it.", "The remaining notes are on the crystal's structure and ground state.", "The gap of a halide in r²SCAN is typically 25 to 35% too narrow, by our tests.", "With spin–orbit coupling a gap in r²SCAN is usually too narrow, so it needn't be nearer the real one than the gap without."], "structure": {"cell": {"a": 7.767, "c": 20.067}, "sites": [["Cs", "9d", 0.5, 0, 0.5], ["K", "9e", 0.5, 0, 0], ["Hg", "3a", 0, 0, 0], ["F", "6c", 0, 0, 0.2614], ["F", "18h", 0.1462, 0.8538, 0.0633]], "relaxed_in": "r²SCAN", "starting_structure": "a calculated one from the Alexandria database"}, "values": {"sites": {"Cs": {"Vzz_1e21_V_per_m2": -12.7, "asymmetry": 0.34, "isotope": "133Cs", "quadrupole_coupling_size_MHz": 1.05, "highest_NQR_line_MHz": 0.222}, "K": {"Vzz_1e21_V_per_m2": 2.27, "asymmetry": 0.37, "isotope": "39K", "quadrupole_coupling_size_MHz": 3.31, "highest_NQR_line_MHz": 1.69}, "Hg": {"Vzz_1e21_V_per_m2": 6.24, "asymmetry": 0.0, "Vzz_axis": "along c", "isotope": "201Hg", "quadrupole_coupling_size_MHz": 58.4, "highest_NQR_line_MHz": 29.2}, "F1": {"Vzz_1e21_V_per_m2": 0.095, "asymmetry": 0.0}, "F2": {"Vzz_1e21_V_per_m2": 6.53, "asymmetry": 0.03}}}, "ground_state": {"method": "r²SCAN", "program": "dft", "energy_above_hull_meV_per_atom": 37, "magnetic_order": "none"}, "run_times": {"this_property": ["r²SCAN single point with electric field gradients (15 atoms, 5×5×5 k-mesh): 39 s on 4 vCPUs (Intel Xeon)."]}}